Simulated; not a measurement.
{"formula": "Rb3La2SmTe6", "space_group": "C2/m", "property": "refractive index and optical absorption", "method": {"name": "r²SCAN+rVV10 by independent particles, moved to HSE06's gap, without excitons, local fields, phonons or spin–orbit coupling", "program": "our DFT code", "known_error": "We have no test with 4f electrons held in the core, and in our tests on 54 other crystals with direct gaps over 1.2 eV, it missed the refractive index measured below the gap by 3% on average."}, "notes": ["If p, d or f levels of Te form a band edge, spin–orbit coupling mixes them, which can brighten a weak or forbidden transition, though not one that parity forbids, and can shrink the spread between polarisations. The 4f electrons of Sm are held in the core, so every transition from or to them is missing, and the real crystal can absorb light below these onsets. r²SCAN+rVV10 misplaces the f levels of La, so the transitions from or to them are unreliable.", "Spin–orbit coupling, which is left out, may lower the onsets.", "The onsets share the error of HSE06's gap. In our tests on six semiconductors with 4f electrons in the core, HSE06's gap was narrower than the measured one, mostly an edge of absorption, by 0.35 eV on average and by up to 0.6.", "Coordinates of k are in the reciprocal axes of the conventional cell.", "The remaining notes are on the crystal's structure and ground state.", "Sm is calculated as trivalent, with its 4f electrons held in the core, so their moment and levels are left out. Its PAW file is pslibrary's, regenerated with an added f projector that was set by agreement with VASP.", "Sm's empty 4f level may really lie below the conduction band, and narrow the gap.", "The ground state leaves out spin–orbit coupling, which may narrow its gap.", "The gap in r²SCAN+rVV10 is typically 20 to 30% too narrow, by our tests."], "values": {"refractive_index_at_long_wavelengths": 2.43, "electronic_permittivity": 5.91, "refractive_index_at_589_nm": 2.72, "refractive_index_at_589_nm_by_polarisation": {"perpendicular to the ab plane": 2.54, "along b": 2.8, "along a": 2.8}, "birefringence_at_long_wavelengths": 0.151, "birefringence_at_589_nm": 0.262, "abbe_number": null, "onset_of_direct_absorption_at_1_per_μm_eV": 2.73, "onset_above_band_gap_eV": 0.6, "onset_of_direct_absorption_at_10_per_μm_eV": 2.85, "direct_absorption_at_589_nm_per_μm": 0, "efficiency_of_an_ideal_solar_cell_0.5_μm_thick_by_direct_absorption_percent": 6.3}, "structure": {"cell": {"a": 8.07, "b": 13.978, "c": 8.846, "beta": 107.71}, "sites": [["Rb", "2a", 0, 0, 0], ["Rb", "4g", 0, 0.3314, 0], ["La", "4h", 0, 0.1664, 0.5], ["Sm", "2d", 0, 0.5, 0.5], ["Te", "4i", 0.2435, 0, 0.7091], ["Te", "8j", 0.2326, 0.3368, 0.7083]], "relaxed_in": "r²SCAN+rVV10", "starting_structure": "a calculated one from the Alexandria database"}, "ground_state": {"method": "r²SCAN+rVV10", "program": "our DFT code", "energy_above_hull_meV_per_atom": 2, "magnetic_order_without_4f_moments": "none"}, "notes_on_the_results": {"notes": ["Every transition is moved up by 0.37 eV, which makes the least direct gap 2.56 eV, as in HSE06. The band gap in HSE06 is 2.13 eV, and without phonons nothing is absorbed between the two.", "The transition across r²SCAN+rVV10's least direct gap, at a point near k = (0, 0.85, 0), is forbidden or nearly so: its Kane energy 2|p|²/m is under 0.01 eV. The first transition at that point whose mean Kane energy is 1 eV or more lies 0.32 eV higher.", "Some polarisation reaches 1 per μm at 2.72 eV, and at 2.82 eV all of them do, a spread of 0.09 eV. The first polarisation lies along a and the last perpendicular to the ab plane, 86° apart.", "Up to 10 eV, the mean ε₂, smoothed by 0.1 eV, has peaks of 9.3 at 3.2 eV and 8.6 at 5.8 eV.", "The mean index rises by 0.3681 from 656 to 486 nm, for an Abbe number of 4.7, which doesn't count, since the crystal absorbs at or near those wavelengths.", "Sunlight (AM1.5G) offers 11.8 mA/cm² above the band gap of 2.13 eV, of which a film 500 nm thick on a mirror, with no reflection at its front, absorbs 3.8 by direct transitions. With only the radiative loss of a perfect absorber with that gap, a film's efficiency would be 6.3%. With so indirect a gap a real film also absorbs with a phonon's help, as silicon does, and could be far more efficient."]}, "run_times": {"this_property": ["Our DFT code, HSE06 single point with band energies (12 atoms, 3×3×3 k-mesh, bands at 8 k-points): 6.7 min on 16 vCPUs (Intel Xeon).", "Our DFT code, r²SCAN+rVV10 single point with independent-particle optics (12 atoms, 36 k-points, 187 bands, k·p interpolation between the k-points): 3.2 min on 4 vCPUs (Intel Xeon).", "Our DFT code, r²SCAN+rVV10 single point with independent-particle optics (12 atoms, 36 k-points, 1 k-point for the optics, 56 empty bands): 86 s on 4 vCPUs (Intel Xeon).", "Together these used 2.1 vCPU-hours."]}}